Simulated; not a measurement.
{"material": "amorphous Si₇₂Li₂₈ oxide", "nominal_atomic_percent": {"Li": 10.85, "O": 61.24, "Si": 27.91}, "how_its_cells_were_made": "The learned potential PET-MAD-S 1.6 cooled 6 melts of about 99 atoms (starting temperature 4000 to 4500 K) at 110 to 120 K/ps, with its pressure corrected to DFT's, to 45% of their starting temperature, and then to 300 K in a few ps. VASP, in r²SCAN+rVV10 without spin, then relaxed each glass's atoms and volume at 0 K. Springs kept the hot anions from pairing. So fast a quench leaves more disorder than a real glass has, and the composition may really crystallise or unmix.", "cell": "Number 6 of 6. One cell's values scatter about the glass's.", "atoms_in_the_cell": {"Li": 10, "O": 61, "Si": 28}, "structure": {"method": "A learned potential's quench, last relaxed in r²SCAN+rVV10 by our DFT code.", "cubic_cell_side_angstrom": 11.158, "positions_angstrom": {"Li": [[4.99, 4.66, 8.86], [2.29, 5.59, 9.93], [1.74, 5.33, 6.61], [0.06, 6.69, 8.87], [2.68, 7.6, 4.78], [2.13, 7.89, 7.88], [10.52, 8.9, 9.79], [11.06, 6.63, 0.58], [0.98, 2.81, 4.42], [10.06, 8.79, 1.8]], "O": [[7.24, 7.64, 9.68], [1.81, 6.17, 3.71], [8.49, 2.04, 6.46], [10.5, 5.33, 4.13], [5.38, 6.49, 8.06], [7.53, 2.7, 9.93], [10.66, 1.02, 10.23], [9.13, 8.35, 6.27], [7.88, 10.7, 6.45], [5.02, 10.49, 2.19], [8.3, 0.41, 11.01], [6.05, 5.35, 1.11], [3.81, 4.49, 4.05], [0.89, 2.46, 8.52], [0.26, 7.62, 5.06], [4.12, 4.94, 10.41], [6.81, 1.2, 4.65], [11.01, 9.9, 3.19], [6.0, 1.29, 0.47], [4.58, 7.38, 0.22], [9.31, 0.44, 4.49], [7.94, 4.2, 7.85], [10.09, 1.01, 1.66], [2.57, 9.94, 3.28], [8.17, 5.14, 2.75], [10.38, 3.76, 6.83], [10.51, 3.63, 1.23], [8.08, 2.62, 1.32], [5.58, 6.65, 5.44], [2.06, 3.6, 5.73], [9.55, 2.99, 3.49], [6.99, 8.84, 4.82], [1.1, 5.32, 0.22], [11.03, 10.1, 5.84], [0.24, 8.2, 7.69], [1.35, 11.01, 1.24], [0.84, 0.73, 3.95], [9.89, 7.15, 10.15], [4.84, 8.78, 9.23], [1.41, 2.67, 11.14], [10.9, 7.26, 2.35], [10.01, 3.79, 9.39], [8.33, 4.43, 5.28], [4.35, 4.64, 6.68], [3.13, 6.96, 6.5], [8.11, 7.04, 0.94], [4.54, 2.39, 5.46], [4.98, 1.82, 2.9], [2.01, 0.47, 9.91], [4.51, 11.06, 4.67], [8.0, 5.25, 10.25], [10.2, 9.79, 0.24], [1.71, 3.84, 2.41], [6.49, 7.11, 2.98], [3.56, 5.67, 1.79], [6.69, 8.64, 7.39], [0.94, 5.14, 8.3], [2.48, 7.54, 9.65], [3.24, 9.62, 11.14], [3.54, 0.99, 0.83], [4.49, 8.49, 3.98]], "Si": [[10.76, 8.52, 6.28], [8.78, 3.62, 6.59], [5.92, 7.74, 4.31], [0.93, 3.92, 0.9], [4.94, 0.87, 1.58], [9.58, 2.53, 1.92], [6.05, 7.89, 8.65], [2.72, 5.01, 2.96], [2.58, 11.06, 0.15], [9.88, 0.17, 0.22], [9.13, 4.53, 3.88], [0.94, 1.69, 9.94], [10.74, 10.9, 4.48], [5.22, 1.36, 4.44], [4.18, 10.01, 3.49], [1.23, 10.72, 2.79], [7.47, 1.76, 0.08], [3.62, 3.73, 5.49], [4.56, 6.26, 6.65], [8.4, 3.97, 9.4], [7.7, 9.11, 6.26], [7.19, 6.13, 1.92], [0.21, 6.65, 3.72], [0.05, 3.83, 8.26], [8.38, 6.81, 10.5], [3.7, 8.27, 10.33], [4.56, 5.77, 0.52], [8.1, 0.82, 5.52]]}}, "density": {"method": "The volume that VASP's r²SCAN+rVV10 gave after the learned potential's quench.", "known_error": "It was 4% from the measured density (root mean square) in 45 oxide glasses and dense films.", "g_per_cm3": 2.19}, "thermal_conductivity": {"method": "Calculated by the harmonic theory of Allen and Feldman, in r²SCAN+rVV10 without spin, by our plane-wave PAW DFT code. That relaxed the cell's atoms again at its volume, to 0.003 eV/Å, and found its force constants by perturbation theory, at 500 eV and Γ. They were interpolated to 4×4×4 wavevectors, with the long-ranged forces of the Born charges. A mode's diffusivity sums its couplings to the others by the heat flux, and we gave that sum's delta function a Gaussian's standard deviation of 1.5 meV, which is four spacings of the lower half of the modes. The modes have Bose–Einstein statistics, and the structure is frozen at every temperature. Anharmonicity, the long free paths of sound waves, any electrons' heat and a film's interfaces are left out.", "known_error": "It usually reads low, and it failed its check on films. For about 55 bulk oxide glasses at room temperature, it gave a median 0.8 of the measured value, and 0.65 to 1.1 for eight in ten. About a quarter of those were measured as diffusivities, which we multiplied by our own heat capacities. For 19 oxide and nitride films the median was 0.8 too, but that range was 0.5 to 1.6, and it predicted the changes between one laboratory's films no better than assuming none. In–Zn and In–Ga–Zn oxides read 0.45 to 0.75, and no oxide of Hf or Zr could be checked. Other temperatures are nearly unchecked, and the cold values can be much lower still, as Si₃N₄'s was at 100 K.", "at_300_k_w_per_m_k": 0.924, "along_x_y_and_z_at_300_k_w_per_m_k": [1.02, 0.813, 0.943], "by_temperature_w_per_m_k": {"100 K": 0.448, "150 K": 0.632, "200 K": 0.761, "250 K": 0.854, "300 K": 0.924, "400 K": 1.02, "500 K": 1.08, "600 K": 1.12}}, "dielectric_response": {"method": "Perturbation theory in r²SCAN+rVV10 by our DFT code, on a shifted 2×2×2 mesh, with the ions' part from the harmonic modes at Γ. One soft mode can dominate that part in a cell.", "known_error": "These weren't themselves checked against measurements. In 356 oxide cells both constants were a median 2% above those of a method in VASP, whose static constant erred by about 25% against measured oxides. That one was 1.6 to 1.8 times too high for five of nine films with much La or Zr, and only 0.4 to 0.6 of the four highest measured constants, those of Nb₂O₅, SrTa₂O₆, LaLuO₃ and a bismuth borate.", "electronic_dielectric_constant": 2.18, "static_dielectric_constant": 4.8, "mean_born_charges_e": {"Li": 1.04, "O": -1.6, "Si": 3.11}}, "run_times": ["r²SCAN+rVV10 relaxation, perturbation theory with a field and Allen–Feldman sums in our DFT code (99 atoms): 377 s on 16 vCPUs (AMD EPYC)."]}